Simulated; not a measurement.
{"material": "amorphous Si₃₃Se₆₇", "nominal_atomic_percent": {"Se": 67.0, "Si": 33.0}, "how_its_cells_were_made": "A learned potential (a NEP) cooled 6 melts of about 100 atoms (starting temperature 1200 K) at 0.7 K/ps, under 0.3 GPa, and another, PET-MAD, annealed them. VASP, in r²SCAN+rVV10 without spin, then relaxed each glass's atoms and volume at 0 K. The melts were cooled under a load, which was chosen to bring six trial glasses near their measured densities. So fast a quench leaves more disorder than a real glass has, and the composition may really crystallise or unmix.", "cell": "Number 1 of 6. One cell's values scatter about the glass's.", "atoms_in_the_cell": {"Se": 67, "Si": 33}, "structure": {"method": "A learned potential's quench, last relaxed in r²SCAN+rVV10 by our DFT code.", "cubic_cell_side_angstrom": 14.609, "positions_angstrom": {"Se": [[5.16, 2.13, 13.78], [11.18, 12.75, 12.71], [10.9, 14.09, 4.71], [7.62, 12.62, 2.82], [10.11, 1.75, 11.87], [1.26, 3.93, 7.75], [7.1, 3.4, 2.16], [13.76, 10.15, 12.75], [3.51, 4.32, 5.06], [2.72, 8.83, 11.42], [13.03, 3.01, 6.02], [7.21, 6.73, 4.63], [7.56, 11.85, 13.78], [4.63, 10.82, 3.26], [8.15, 3.97, 6.93], [4.97, 3.73, 8.59], [0.93, 14.08, 12.93], [2.53, 9.71, 0.63], [4.55, 0.04, 3.49], [14.25, 4.25, 4.39], [13.04, 14.46, 3.75], [10.96, 9.33, 10.05], [7.59, 0.44, 5.57], [9.32, 0.27, 0.66], [6.17, 11.88, 6.0], [10.28, 4.55, 0.37], [13.85, 7.49, 10.5], [7.7, 8.75, 12.18], [12.67, 1.28, 14.22], [3.59, 6.89, 7.92], [1.52, 9.85, 4.55], [8.12, 13.76, 10.71], [2.37, 0.81, 10.02], [10.57, 11.32, 1.47], [1.57, 1.18, 5.17], [9.23, 5.36, 11.15], [1.47, 6.62, 2.62], [13.68, 9.05, 1.8], [11.23, 7.77, 13.56], [9.05, 10.29, 4.96], [5.36, 6.02, 11.43], [13.62, 14.22, 7.35], [1.8, 1.41, 1.2], [3.97, 12.3, 11.55], [12.59, 9.53, 5.66], [10.41, 1.48, 7.92], [4.2, 10.28, 8.45], [13.61, 7.36, 5.33], [1.34, 12.82, 2.42], [13.63, 1.82, 10.57], [10.58, 7.87, 2.96], [12.56, 4.69, 12.3], [7.22, 7.01, 8.69], [0.81, 6.84, 13.67], [2.36, 12.66, 6.23], [1.54, 3.33, 12.78], [10.24, 6.99, 6.75], [6.75, 5.81, 14.29], [7.82, 10.53, 8.92], [5.12, 14.13, 8.43], [10.3, 4.67, 3.89], [7.54, 8.91, 1.63], [3.55, 4.64, 0.95], [10.12, 2.25, 4.1], [4.47, 13.17, 0.35], [10.73, 12.33, 8.07], [0.93, 11.87, 9.8]], "Si": [[4.2, 12.31, 7.24], [10.6, 5.65, 12.98], [10.76, 0.27, 13.49], [5.66, 3.96, 0.47], [13.96, 0.96, 5.53], [8.97, 10.11, 10.84], [1.46, 3.44, 5.53], [0.96, 1.38, 11.7], [8.33, 7.03, 2.68], [12.24, 2.45, 12.28], [7.46, 6.83, 10.96], [0.97, 8.09, 0.92], [9.28, 9.91, 2.71], [2.06, 13.4, 11.06], [11.39, 14.23, 7.02], [3.05, 14.22, 1.82], [8.96, 5.53, 5.51], [0.22, 8.24, 3.61], [2.43, 10.82, 2.67], [8.55, 12.7, 8.72], [6.95, 13.59, 7.24], [5.25, 5.93, 9.15], [3.04, 2.73, 14.42], [5.35, 12.8, 2.43], [9.05, 12.17, 12.04], [10.58, 8.63, 5.23], [0.57, 8.48, 12.07], [8.79, 12.68, 0.87], [3.35, 4.7, 7.32], [9.1, 2.05, 6.14], [2.89, 10.79, 10.2], [8.27, 5.16, 1.26], [12.32, 8.65, 11.74]]}}, "density": {"method": "The volume that VASP's r²SCAN+rVV10 gave after the learned potential's quench.", "known_error": "It was about 4% under the measured density in 32 chalcogenide glasses and films.", "g_per_cm3": 3.31}, "thermal_conductivity": {"method": "Calculated by the harmonic theory of Allen and Feldman, in r²SCAN+rVV10 without spin, by our plane-wave PAW DFT code. That relaxed the cell's atoms again at its volume, to 0.003 eV/Å, and found its force constants by perturbation theory, at 300 eV and Γ. They were interpolated to 4×4×4 wavevectors, with the long-ranged forces of the Born charges. A mode's diffusivity sums its couplings to the others by the heat flux, and we gave that sum's delta function a Gaussian's standard deviation of 0.51 meV, which is four spacings of the lower half of the modes. The modes have Bose–Einstein statistics, and the structure is frozen at every temperature. Anharmonicity, the long free paths of sound waves, any electrons' heat and a film's interfaces are left out.", "known_error": "It usually reads low, and it failed its check on changes. For about 35 chalcogenide glasses and films at room temperature, it gave a median of about 0.75 of the measured value, and 0.6 to 1.15 for eight in ten. Most bulk selenides read about 0.7, as did Ge₂Sb₂Te₅, the best-measured film, while one laboratory's films and two Te-rich glasses mostly read high. It followed the changes among bulk Ge–Ga–Se glasses, but among like tellurides it did worse than assuming none. Other temperatures are unchecked, and many such glasses soften or crystallise below 600 K.", "at_300_k_w_per_m_k": 0.174, "along_x_y_and_z_at_300_k_w_per_m_k": [0.209, 0.187, 0.126], "by_temperature_w_per_m_k": {"100 K": 0.137, "150 K": 0.154, "200 K": 0.164, "250 K": 0.17, "300 K": 0.174, "400 K": 0.179, "500 K": 0.181, "600 K": 0.182}}, "dielectric_response": {"method": "Perturbation theory in r²SCAN+rVV10 by our DFT code, on one shifted k-point, with the ions' part from the harmonic modes at Γ. One soft mode can dominate that part in a cell.", "known_error": "These weren't checked against measurements, and defect levels in a quenched cell's gap can inflate them. In 99 chalcogenide cells the electronic constant was a median 6% above that of a method in VASP, and the static one 9%.", "electronic_dielectric_constant": 4.82, "static_dielectric_constant": 6.67, "mean_born_charges_e": {"Se": -1.09, "Si": 2.21}}, "run_times": ["r²SCAN+rVV10 relaxation, perturbation theory with a field and Allen–Feldman sums in our DFT code (100 atoms): 811 s on 16 vCPUs (AMD EPYC)."]}